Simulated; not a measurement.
{"formula": "KPrO2", "space_group": "R-3m", "property": "electric field gradients and quadrupole couplings", "method": {"name": "r²SCAN", "program": "our DFT code", "known_error": "In our tests on 74 crystals, 83 quadrupole couplings of various elements lay typically 10% from the measured ones, and within 25% four times in five, though small ones can be far off."}, "notes": ["The gradients are for atoms at rest. Vzz is the tensor's principal value of largest size. A coupling is the size of eQVzz/h, for the isotope's tabulated quadrupole moment Q (Stone, IAEA, INDC(NDS)-0833, 2021).", "Any hyperfine field from the 4f moments of Pr is left out.", "The remaining notes are on the crystal's structure and ground state.", "Pr is calculated as trivalent, with its 4f electrons held in the core, so their moment and levels are left out. Its PAW file is pslibrary's, regenerated with an added f projector that was set by agreement with VASP.", "Pr's filled 4f level can really lie above the anions' bands, and narrow the gap greatly.", "The gap in r²SCAN is usually too narrow, unless a real 4f level lies inside it."], "caution": "The crystal's structure or ground state is in some doubt; see the notes after the results.", "values": {"sites": {"K": {"Vzz_1e21_V_per_m2": -2.35, "asymmetry": 0.0, "Vzz_axis": "along c", "isotope": "39K", "quadrupole_coupling_size_MHz": 3.43, "highest_NQR_line_MHz": 1.72}, "Pr": {"Vzz_1e21_V_per_m2": null}, "O": {"Vzz_1e21_V_per_m2": 0.67, "asymmetry": 0.0, "isotope": "17O", "quadrupole_coupling_size_MHz": 0.415, "highest_NQR_line_MHz": 0.125}}}, "structure": {"cell": {"a": 3.663, "c": 18.761}, "sites": [["K", "3a", 0, 0, 0], ["Pr", "3b", 0, 0, 0.5], ["O", "6c", 0, 0, 0.2316]], "relaxed_in": "r²SCAN", "starting_structure": "a measured one from the Crystallography Open Database"}, "ground_state": {"method": "r²SCAN", "program": "our DFT code", "energy_above_hull_meV_per_atom": 0, "magnetic_order_without_4f_moments": "none"}, "notes_on_the_results": {"notes": ["In 10²¹ V/m², Vzz comes out as +15.1 (asymmetry 0.00) at Pr. That isn't given as a value, since the 4f electrons are frozen as a round shell, which leaves out their own gradient.", "The remaining notes are on the crystal's structure and ground state.", "Learned potentials relaxed some other structures of this formula and put them higher, and DFT didn't calculate them, so one may still be lower."]}, "run_times": {"this_property": ["Our DFT code, r²SCAN single point with electric field gradients (4 atoms, 500 k-points): 4 s on 4 vCPUs (AMD EPYC)."]}}